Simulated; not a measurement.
{"formula": "CoO2H", "space_group": "R-3m", "property": "Seebeck coefficient against doping and temperature", "of": {"carriers": "holes"}, "method": {"name": "Boltzmann equation at a constant relaxation time, on HSE06's bands with spin–orbit coupling, as our own script fitted them to its levels and r²SCAN's", "program": "The DFT code and BoltzTraP2 26.3.1", "known_error": "In our only tests with gaps over 1 eV in r²SCAN, on three oxides and TiCoSb, whose gaps reach 2.2 eV, it fell short of all 14 measured coefficients, typically by a third."}, "notes": ["BoltzTraP2 interpolated the bands from 327 k-points that symmetry leaves distinct, and misses further points near the edges by about 1 meV.", "Each mass is that of one parabolic band with as many holes and the same conductivity or Seebeck coefficient.", "The values without an axis are for grains of all orientations side by side.", "While one sign of carrier conducts, the coefficient depends on how the relaxation time changes with energy, and not on its length. The second set of values has scattering in proportion to the density of states, which in doped crystals missed measurements by more, nearly always falling short, and sometimes had the wrong sign.", "Doping only moves the Fermi level in the static crystal's bands, which is crude at 10²¹ per cm³. Phonon drag and polarons are left out, and whether the crystal can be so doped or so heated isn't calculated.", "The remaining notes are on the crystal's structure and ground state.", "A real form can lie above another if it is made at high pressure or temperature. DFT can also misrank two forms, as r²SCAN puts rutile above anatase, and hcp Co above bcc.", "In a compound of low-spin Fe, Co or Ni without moments, the gap in r²SCAN+U can be too wide as well as too narrow."], "caution": "Some of these results are doubtful; see the notes after them.", "structure": {"cell": {"a": 2.849, "c": 12.951}, "sites": [["Co", "3a", 0, 0, 0], ["O", "6c", 0, 0, 0.4074], ["H", "3b", 0, 0, 0.5]], "relaxed_in": "r²SCAN+U (U = 2.3 eV on Co)", "starting_structure": "a calculated one from the Materials Project"}, "values": {"net_doping_per_cm3": [1e+18, 1e+19, 1e+20, 1e+21], "seebeck_coefficient_microvolt_per_K": {"300 K": [750, 552, 353, 157], "600 K": [813, 615, 416, 220], "900 K": [860, 662, 463, 267]}, "seebeck_coefficient_with_scattering_by_density_of_states_microvolt_per_K": {"300 K": [740, 542, 344, 150], "600 K": [796, 598, 400, 201], "900 K": [828, 630, 431, 233]}, "seebeck_coefficient_by_axis_microvolt_per_K": {"a": {"300 K": [749, 551, 352, 156], "600 K": [812, 613, 415, 218], "900 K": [859, 661, 463, 267]}, "c": {"300 K": [752, 554, 355, 160], "600 K": [816, 618, 420, 223], "900 K": [861, 663, 464, 268]}}, "conductivity_over_relaxation_time_1e18_per_ohm_m_s": {"300 K": [0.01, 0.1, 1.0, 10], "600 K": [0.01, 0.1, 1.0, 9.8], "900 K": [0.0095, 0.095, 0.95, 9.4]}, "conductivity_over_relaxation_time_by_axis_1e18_per_ohm_m_s": {"a": {"300 K": [0.011, 0.11, 1.1, 11], "600 K": [0.01, 0.1, 1.0, 9.9], "900 K": [0.0095, 0.095, 0.95, 9.4]}, "c": {"300 K": [0.01, 0.1, 1.0, 10], "600 K": [0.0098, 0.098, 0.98, 9.7], "900 K": [0.0094, 0.094, 0.94, 9.3]}}, "fermi_level_below_the_valence_band_top_eV": {"300 K": [-0.17, -0.11, -0.05, 0.03], "600 K": [-0.38, -0.26, -0.14, -0.01], "900 K": [-0.61, -0.43, -0.25, -0.06]}, "conductivity_mass_in_electron_masses": {"300 K": [2.7, 2.7, 2.7, 2.7], "600 K": [2.8, 2.8, 2.8, 2.9], "900 K": [3.0, 3.0, 3.0, 3.0]}, "seebeck_mass_in_electron_masses": {"300 K": [7.3, 7.3, 7.2, 6.5], "600 K": [5.9, 5.9, 5.9, 5.7], "900 K": [5.7, 5.7, 5.7, 5.6]}, "highest_power_factor_over_relaxation_time_1e10_W_per_m_K2_s": {"300 K": 26, "600 K": 48, "900 K": 67}, "doping_at_that_power_factor_per_cm3": {"300 K": 9e+20, "600 K": 1e+21, "900 K": 1e+21}, "seebeck_coefficient_at_that_power_factor_microvolt_per_K": {"300 K": 170, "600 K": 220, "900 K": 267}, "gap_of_these_bands_eV": 4.04}, "ground_state": {"method": "r²SCAN+U", "program": "dft", "energy_above_hull_meV_per_atom": 8, "magnetic_order": "none"}, "notes_on_the_results": {"notes": ["The bands are r²SCAN's, corrected by a fit to HSE06's own levels at 76 k-points. Near the edges the fit misses a point that is left out of it by about 6 meV, on average.", "The bands have a gap of 4.04 eV, against a gap of 1.68 eV in r²SCAN with spin–orbit coupling.", "Within 0.3 eV of their top, the valence bands have maxima at a point near k = (0, 0.15, 1.33) (one valley). Here k is in the reciprocal axes of the conventional cell. Valleys with a barrier of under 15 meV between them count as one.", "The highest power factor is sought among the dopings of 10¹⁷ to 10²¹ per cm³ that give the coefficient the carriers' own sign, and leave the Fermi level within 0.5 eV of the gap. At 600 and 900 K it is still rising at one of those limits.", "The remaining notes are on the crystal's structure and ground state.", "The crystal lies 8 meV per atom above another structure of this formula, one from our own calculations in space group P2_1/m."]}, "run_times": {"this_property": ["r²SCAN single point, 2 runs (4 atoms): 3 s (320 k-points) and 6 s (1,323 k-points) on 4 vCPUs (AMD EPYC).", "r²SCAN single point with band energies, 3 runs (4 atoms, 320 k-points): from 4 s (bands at 47 k-points) to 6 s (bands at 215 k-points) on 4 vCPUs (AMD EPYC), summing to 14 s.", "r²SCAN+SOC single point with band energies, 4 runs (4 atoms, 320 k-points): from 8 s (bands at 28 k-points) to 17 s (bands at 200 k-points) on 4 vCPUs (AMD EPYC), summing to 45 s.", "Gaussian-process model of a hybrid's correction to the bands, 3 runs: 1 to 2 s each on 4 vCPUs (AMD EPYC), summing to 4 s.", "HSE06+SOC single point with band energies, 2 runs (4 atoms, 196 k-points, light settings): 17 s (bands at 20 k-points) and 21 s (bands at 28 k-points) on 16 vCPUs (AMD EPYC).", "BoltzTraP2, band interpolation and Boltzmann transport (4 atoms, 5 bands, 327 irreducible k-points): 13 s on 4 vCPUs (AMD EPYC).", "BoltzTraP2, band interpolation and search for valleys (4 atoms, 5 bands, 327 irreducible k-points): 5 s on 4 vCPUs (AMD EPYC).", "Together these used 16 vCPU-minutes."]}}